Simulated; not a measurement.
{"formula": "SrMo4O12", "space_group": "Im-3m", "property": "electric field gradients and quadrupole couplings", "method": {"name": "r²SCAN+U (U = 2.7 eV on Mo)", "program": "dft", "known_error": "In our tests on 74 crystals, none a known magnet or with a U, 83 quadrupole couplings lay typically 10% from the measured ones, but small ones can be far off, and in four salts with nearly degenerate d orbitals Fe's Mössbauer splittings were mostly 1.6 to 3 times too large."}, "notes": ["The gradients are for atoms at rest. Vzz is the tensor's principal value of largest size. A coupling is the size of eQVzz/h, for the isotope's tabulated quadrupole moment Q (Stone, IAEA, INDC(NDS)-0833, 2021).", "The gradients are those of the magnetic state, whose order, uneven filling of the orbitals or slight distortion can give a site a gradient or an asymmetry that the structure's symmetry forbids. Where it makes a site's atoms differ, the largest is given. An NQR line leaves out the hyperfine field of that order, which would split it.", "The remaining notes are on the crystal's structure and ground state.", "r²SCAN+U can choose the wrong magnetic order, or give one to a crystal that really has none."], "caution": "Some of these results are doubtful; see the notes after them.", "structure": {"cell": {"a": 7.673}, "sites": [["Sr", "2a", 0, 0, 0], ["Mo", "8c", 0.25, 0.25, 0.25], ["O", "24h", 0, 0.2464, 0.2464]], "relaxed_in": "r²SCAN+U (U = 2.7 eV on Mo)", "starting_structure": "a calculated one from the Alexandria database"}, "values": {"sites": {"Sr": {"Vzz_1e21_V_per_m2": 0.0}, "Mo": {"Vzz_1e21_V_per_m2": -2.32, "asymmetry": 0.0, "isotope": "95Mo", "quadrupole_coupling_size_MHz": 1.23, "highest_NQR_line_MHz": 0.37}, "O": {"Vzz_1e21_V_per_m2": 2.78, "asymmetry": 0.34, "Vzz_axis": "along ⟨100⟩ (towards a neighbouring Mo)", "isotope": "17O", "quadrupole_coupling_size_MHz": 1.72, "highest_NQR_line_MHz": 0.505}}}, "ground_state": {"method": "r²SCAN+U", "program": "dft", "energy_above_hull_meV_per_atom": 91, "magnetic_order": "ferromagnetic", "kind_of_order_is_decided_in_this_method": false}, "notes_on_the_results": {"notes": ["By Löwdin's projections, O's p orbital along the axis of Vzz holds 1.57 electrons, and the two across it 1.63 each on average. These counts move charge from anions to cations, so they compare only between sites with like neighbours, and to about 0.03 electron. In our tests an imbalance of under 0.2 electron followed the gradient poorly.", "At Mo, a coarser mesh of k-points may change the gradient by up to a quarter, or by 0.04 × 10²¹ V/m² where it is small.", "The remaining notes are on the crystal's structure and ground state.", "The crystal comes out as a metal with its U, which suits insulators: a U favours moments, and an order of charges or orbitals that would open a gap can be missed."]}, "run_times": {"this_property": ["r²SCAN+U single point with electric field gradients, 2 runs (17 atoms, spin-polarised): 34 s (10×10×10 k-mesh) and 2.0 min (8×8×8 k-mesh) on 16 vCPUs (Intel Xeon).", "r²SCAN+U single point (17 atoms, 10×10×10 k-mesh, spin-polarised): 48 s on 16 vCPUs (Intel Xeon).", "Together these used 54 vCPU-minutes."]}}